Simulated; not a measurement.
{"material": "amorphous SiO₂/largely crystalline HfO₂ with an oxide layer of 75% Sn and 25% Y", "family": "dipole layers between amorphous silica and largely crystalline hafnia", "design": {"dopant": "Sn", "codopant": "Y", "share": 25}, "added_cations_1e14_per_cm2": {"Sn": 5.44, "Y": 1.81}, "method": "Learned potentials made this structure. NEP89 quenched the two films, and PET-MAD relaxed them, and then, with every mass set to 25 u, melted the middle of the stack at 5000 K, held it at 3200 K for 4.5 ps, cooled it to 1400 K in 9 ps and then to 100 K, and relaxed it. r²SCAN at 500 eV (PAW, Γ point, dipole correction) then relaxed it for up to 12 steps, towards 0.12 eV/Å. Atoms tagged 0 stayed where the potentials put them, and those tagged 2 moved as one body. The undoped stacks' and crystalline oxides' values were calculated beforehand in the DFT code, with the same PAW files. A threshold shift is the vacuum step of a blank, which is the same stack with a layer of HfO₂, less this stack's.", "check_against_measurements": "This method missed its check: for six elements, differences between mean shifts were 0.32 V off, where 0.25 was allowed and predicting no change gives 0.44. That supports a large change's direction, and not its size. The other quantities are unchecked. No measured shift was compared for Sn. Measured with Y alone, in other stacks: −0.14 V for 0.1 nm of its oxide, and −0.22 V for 0.7 nm (Zheng et al., IEEE Transactions on Electron Devices, 2022).", "limits": "There is no silicon channel, gate metal or fixed charge, and the layer was put at the interface by hand. The potentials have no explicit long-range electrostatics. PET-MAD's energies favour large dipoles more than r²SCAN's do, so it probably exaggerates differences between layers. The slab's free faces can set its gap. The melt's height is fixed by an assumed volume for each oxide, which the added thickness mostly repeats.", "note": "This is one small glass. Its step scatters from glass to glass by 0.6 to 1.2 V, depending on the layer, so only the mean of many is a prediction. A state's shares are as the DFT code divides it among the atoms, and another division would give other shares.", "zero_of_the_shifts": "The blank only adds HfO₂ to HfO₂, which should shift nothing, yet its vacuum step lies 0.26 ± 0.05 V from that of the stack with no layer, for an unknown cause. So the zero of these shifts is unsure by about that much, and those from the blank were mostly more negative than the measured ones. This layer's mean shift is negative from the blank and positive from the stack with no layer, so the calculation doesn't show which way it moves a threshold.", "threshold_shift_of_all_cells_V": {"mean": -0.056, "standard_error": 0.067, "cells": 123, "mean_from_the_stack_with_no_layer": 0.187}, "r2SCAN": {"vacuum_step_hafnia_less_silica_eV": -1.321, "slab_gap_eV": 3.314, "highest_filled_state_shares": {"O": 0.94, "Si": 0.04, "Hf": 0.0, "Sn": 0.0, "Y": 0.02}, "lowest_empty_state_shares": {"O": 0.59, "Si": 0.01, "Hf": 0.12, "Sn": 0.27, "Y": 0.0}, "threshold_shift_V": 0.267, "largest_force_left_eV_per_angstrom": 0.1, "dopants": {"Sn": {"effective_coordination_number": 4.91, "oxygen_bond_angstrom": 2.02, "share_of_its_oxygens_on_Si": 0.26, "share_of_its_oxygens_on_Hf": 0.74}, "Y": {"effective_coordination_number": 4.99, "oxygen_bond_angstrom": 2.221, "share_of_its_oxygens_on_Si": 0.7, "share_of_its_oxygens_on_Hf": 0.5}}, "Si_O_Si_bridges": 40, "oxygens_on_one_Si": 16, "O_O_bonds": 0}, "structure_from_the_learned_potentials": {"cell_angstrom": [10.5, 10.5, 29.0], "elements": "O Si O O O Si Si Si Si O O Si O O Si O O Si O O O Si O O O O O Si Si Si O O O O O Si O Si O Si O O O Si Si O O O Si Si O O Si O Si O O O O O O Si O O Si O O O O O O Si Hf O O Hf O Hf O Hf O O Hf O Hf O O O O O Hf Hf Hf O O Hf O O O Hf O Hf O Hf O O O O Hf Hf Hf Hf O Hf O O O Hf O O O O O Hf O Hf O O O O Hf O O O O Hf O O O O O Hf O O O O Sn O O O O Sn O O Y O O Sn Sn O O O O Sn Y Sn O", "tags": "00010110100001111010110111100011010001011100000110011110100001100101011122221121112222111111222122112222111122111222211221212211111221112122221111111111111111111111111", "positions_angstrom": [[9.705, 2.914, 5.273], [5.353, 4.503, 6.684], [2.316, 9.972, 5.797], [6.262, 3.588, 10.531], [0.91, 6.389, 7.613], [8.986, 2.762, 14.096], [7.881, 0.095, 15.243], [0.956, 6.766, 6.014], [0.2, 8.111, 10.502], [6.154, 0.969, 7.879], [7.594, 1.298, 5.711], [10.492, 2.656, 8.423], [0.578, 3.699, 7.328], [7.186, 8.482, 10.481], [4.978, 2.689, 10.998], [1.528, 7.448, 9.858], [2.559, 10.12, 10.116], [9.18, 1.547, 6.049], [5.117, 10.04, 10.088], [6.654, 5.392, 6.304], [9.952, 5.099, 11.557], [3.844, 9.764, 11.1], [1.204, 1.643, 8.801], [10.296, 10.353, 17.174], [8.17, 6.722, 12.562], [5.482, 2.002, 12.327], [9.211, 2.749, 12.482], [7.882, 5.614, 7.31], [3.874, 9.891, 6.334], [2.011, 6.292, 8.799], [0.129, 7.675, 12.078], [6.68, 6.167, 10.047], [5.508, 2.968, 6.166], [2.271, 5.51, 12.369], [10.183, 0.298, 5.7], [0.75, 9.684, 6.263], [4.953, 0.424, 5.631], [7.854, 7.358, 9.565], [9.308, 1.839, 7.648], [2.334, 4.372, 11.209], [0.121, 9.73, 10.276], [3.762, 3.689, 11.336], [0.666, 5.363, 5.191], [6.073, 1.426, 6.313], [3.725, 6.947, 6.496], [9.153, 5.271, 6.465], [5.13, 4.514, 8.305], [2.128, 4.937, 9.67], [10.131, 3.507, 11.356], [10.303, 4.247, 6.006], [4.221, 5.457, 6.039], [9.806, 3.171, 9.806], [1.219, 10.495, 9.27], [3.888, 7.376, 14.655], [6.348, 4.666, 9.396], [3.804, 10.355, 7.898], [1.214, 3.234, 11.535], [2.442, 7.147, 5.56], [4.506, 8.368, 6.259], [0.769, 9.697, 7.896], [0.193, 8.203, 5.797], [9.77, 6.366, 12.515], [7.569, 3.364, 14.644], [7.91, 7.113, 7.96], [4.909, 0.551, 8.848], [4.291, 8.277, 11.72], [7.689, 4.542, 8.531], [4.474, 1.9, 9.654], [3.37, 6.848, 8.093], [5.178, 8.902, 17.724], [9.426, 7.302, 9.885], [2.746, 0.571, 16.242], [0.823, 6.86, 23.371], [0.815, 2.858, 21.802], [0.823, 5.384, 21.987], [4.321, 1.606, 23.383], [9.475, 6.643, 20.024], [7.957, 7.173, 14.577], [2.573, 5.71, 23.803], [3.351, 3.83, 16.515], [1.44, 1.04, 15.393], [9.616, 10.393, 20.229], [6.07, 4.27, 22.277], [6.073, 0.458, 23.809], [0.819, 1.603, 23.382], [7.819, 0.137, 21.988], [3.249, 9.557, 15.862], [3.683, 3.487, 18.536], [2.514, 9.624, 20.149], [2.27, 0.669, 17.792], [4.182, 5.436, 19.262], [0.339, 5.34, 15.918], [7.822, 6.859, 23.373], [4.318, 8.107, 21.795], [0.821, 0.138, 21.981], [7.465, 7.396, 19.751], [2.57, 2.9, 23.757], [7.816, 2.86, 21.797], [9.465, 3.792, 20.217], [0.1, 1.921, 16.51], [6.074, 8.15, 23.75], [7.82, 1.608, 23.381], [4.322, 0.135, 21.994], [2.571, 4.268, 22.281], [1.03, 7.541, 16.194], [8.548, 9.074, 15.289], [4.919, 0.62, 18.942], [7.276, 1.612, 19.15], [6.071, 9.521, 22.278], [9.57, 9.524, 22.267], [2.987, 7.404, 16.457], [1.11, 6.884, 19.831], [1.376, 3.507, 16.749], [4.322, 6.854, 23.378], [2.565, 8.152, 23.748], [9.564, 2.904, 23.759], [7.817, 8.109, 21.788], [0.866, 10.45, 19.034], [0.611, 5.729, 18.124], [9.572, 5.715, 23.801], [4.32, 5.383, 21.988], [5.479, 6.937, 19.704], [9.572, 8.155, 23.738], [4.301, 8.804, 19.518], [4.318, 2.856, 21.798], [2.57, 9.521, 22.273], [4.268, 4.052, 14.668], [9.128, 6.651, 16.405], [8.075, 8.594, 18.277], [10.356, 1.828, 18.647], [6.637, 10.176, 18.263], [9.572, 0.46, 23.799], [6.071, 5.708, 23.801], [0.486, 8.476, 18.734], [4.035, 5.684, 17.229], [8.939, 1.789, 20.1], [2.566, 0.458, 23.802], [6.488, 0.255, 14.45], [7.821, 5.387, 21.986], [0.823, 8.109, 21.784], [6.068, 2.901, 23.752], [9.569, 4.272, 22.282], [5.85, 3.264, 17.054], [2.966, 7.419, 18.724], [7.55, 0.532, 16.747], [2.475, 5.393, 20.249], [9.83, 8.441, 17.022], [10.233, 3.436, 14.872], [6.312, 9.251, 20.156], [2.284, 5.509, 15.432], [3.881, 1.727, 15.932], [9.356, 5.04, 18.758], [9.139, 3.948, 17.054], [7.489, 5.658, 18.411], [4.622, 9.375, 14.0], [3.66, 0.036, 12.491], [5.365, 5.717, 12.504], [7.244, 4.558, 16.579], [3.777, 5.673, 13.643], [5.758, 4.188, 20.058], [9.052, 1.212, 14.767], [9.934, 6.108, 14.119], [6.452, 8.196, 13.646], [6.132, 7.378, 11.813], [5.562, 2.321, 14.374], [5.388, 2.531, 19.005], [6.669, 5.979, 15.408]]}, "structure_after_r2SCAN": {"cell_angstrom": [10.5, 10.5, 29.0], "elements": "O Si O O O Si Si Si Si O O Si O O Si O O Si O O O Si O O O O O Si Si Si O O O O O Si O Si O Si O O O Si Si O O O Si Si O O Si O Si O O O O O O Si O O Si O O O O O O Si Hf O O Hf O Hf O Hf O O Hf O Hf O O O O O Hf Hf Hf O O Hf O O O Hf O Hf O Hf O O O O Hf Hf Hf Hf O Hf O O O Hf O O O O O Hf O Hf O O O O Hf O O O O Hf O O O O O Hf O O O O Sn O O O O Sn O O Y O O Sn Sn O O O O Sn Y Sn O", "tags": "00010110100001111010110111100011010001011100000110011110100001100101011122221121112222111111222122112222111122111222211221212211111221112122221111111111111111111111111", "positions_angstrom": [[9.705, 2.914, 5.273], [5.353, 4.503, 6.684], [2.316, 9.972, 5.797], [6.22, 3.631, 10.543], [0.91, 6.389, 7.613], [8.79, 2.924, 13.993], [7.72, 0.288, 15.171], [0.956, 6.766, 6.014], [0.187, 8.146, 10.478], [6.154, 0.969, 7.879], [7.594, 1.298, 5.711], [10.492, 2.656, 8.423], [0.578, 3.699, 7.328], [7.118, 8.549, 10.367], [4.935, 2.71, 10.959], [1.51, 7.457, 9.848], [2.524, 10.137, 10.075], [9.18, 1.547, 6.049], [5.085, 10.08, 10.118], [6.654, 5.392, 6.304], [9.861, 5.193, 11.51], [3.77, 9.821, 11.08], [1.204, 1.643, 8.801], [10.089, 10.566, 17.036], [8.062, 6.874, 12.461], [5.43, 1.998, 12.276], [9.057, 2.877, 12.391], [7.882, 5.614, 7.31], [3.874, 9.891, 6.334], [2.011, 6.292, 8.799], [0.089, 7.742, 12.058], [6.669, 6.193, 10.03], [5.508, 2.968, 6.166], [2.222, 5.596, 12.287], [10.183, 0.298, 5.7], [0.75, 9.684, 6.263], [4.953, 0.424, 5.631], [7.828, 7.385, 9.543], [9.308, 1.839, 7.648], [2.286, 4.397, 11.199], [0.093, 9.764, 10.259], [3.699, 3.684, 11.325], [0.666, 5.363, 5.191], [6.073, 1.426, 6.313], [3.725, 6.947, 6.496], [9.153, 5.271, 6.465], [5.13, 4.514, 8.305], [2.099, 4.928, 9.65], [10.058, 3.6, 11.325], [10.303, 4.247, 6.006], [4.221, 5.457, 6.039], [9.801, 3.219, 9.775], [1.187, 10.512, 9.254], [3.767, 7.547, 14.593], [6.345, 4.688, 9.394], [3.804, 10.355, 7.898], [1.129, 3.313, 11.573], [2.442, 7.147, 5.56], [4.506, 8.368, 6.259], [0.769, 9.697, 7.896], [0.193, 8.203, 5.797], [9.65, 6.476, 12.44], [7.362, 3.51, 14.531], [7.91, 7.113, 7.96], [4.909, 0.551, 8.848], [4.179, 8.33, 11.676], [7.689, 4.542, 8.531], [4.455, 1.923, 9.61], [3.37, 6.848, 8.093], [4.978, 9.15, 17.55], [9.394, 7.351, 9.888], [2.503, 0.788, 16.076], [0.564, 7.164, 23.193], [0.555, 3.161, 21.625], [0.563, 5.687, 21.809], [4.061, 1.91, 23.205], [9.214, 6.9, 19.867], [7.826, 7.341, 14.478], [2.313, 6.013, 23.625], [3.152, 4.052, 16.392], [1.223, 1.24, 15.181], [9.345, 10.663, 20.06], [5.811, 4.573, 22.099], [5.813, 0.761, 23.631], [0.56, 1.906, 23.205], [7.559, 0.44, 21.811], [3.0, 9.752, 15.777], [3.429, 3.728, 18.423], [2.27, 9.915, 19.972], [1.94, 1.012, 17.597], [3.966, 5.697, 19.126], [0.16, 5.524, 15.823], [7.562, 7.162, 23.196], [4.058, 8.41, 21.617], [0.562, 0.442, 21.803], [7.209, 7.649, 19.599], [2.31, 3.203, 23.579], [7.557, 3.163, 21.619], [9.201, 4.075, 20.044], [-0.061, 2.112, 16.378], [5.814, 8.453, 23.573], [7.561, 1.911, 23.203], [4.062, 0.438, 21.816], [2.312, 4.571, 22.103], [0.814, 7.749, 16.064], [8.373, 9.263, 15.193], [4.645, 0.844, 18.764], [6.986, 1.86, 19.034], [5.811, 9.824, 22.101], [9.311, 9.827, 22.089], [2.767, 7.622, 16.351], [0.854, 7.117, 19.691], [1.176, 3.721, 16.624], [4.062, 7.157, 23.2], [2.305, 8.456, 23.57], [9.304, 3.207, 23.581], [7.557, 8.412, 21.61], [0.604, 10.712, 18.9], [0.386, 5.944, 18.01], [9.313, 6.018, 23.623], [4.061, 5.686, 21.81], [5.233, 7.212, 19.563], [9.312, 8.458, 23.56], [4.057, 9.083, 19.341], [4.058, 3.159, 21.62], [2.31, 9.824, 22.095], [4.139, 4.265, 14.586], [8.934, 6.851, 16.324], [7.842, 8.832, 18.132], [10.085, 2.077, 18.508], [6.42, 10.425, 18.115], [9.313, 0.763, 23.621], [5.812, 6.011, 23.624], [0.261, 8.724, 18.612], [3.846, 5.906, 17.11], [8.677, 2.076, 19.938], [2.307, 0.761, 23.624], [6.286, 0.404, 14.455], [7.561, 5.69, 21.808], [0.564, 8.412, 21.606], [5.808, 3.204, 23.574], [9.31, 4.575, 22.104], [5.588, 3.452, 16.932], [2.731, 7.679, 18.564], [7.449, 0.788, 16.67], [2.245, 5.658, 20.094], [9.632, 8.658, 16.895], [10.022, 3.615, 14.774], [6.066, 9.524, 19.99], [2.1, 5.715, 15.34], [3.659, 1.922, 15.786], [9.086, 5.316, 18.579], [8.869, 4.153, 16.942], [7.205, 5.896, 18.25], [4.509, 9.53, 13.979], [3.548, 0.117, 12.448], [5.271, 5.851, 12.394], [6.989, 4.736, 16.453], [3.701, 5.877, 13.548], [5.523, 4.44, 19.905], [8.868, 1.374, 14.628], [9.755, 6.248, 14.052], [6.347, 8.364, 13.535], [6.049, 7.51, 11.723], [5.363, 2.479, 14.289], [5.101, 2.753, 18.902], [6.503, 6.146, 15.238]]}, "run_times": ["melt and quench of 2 cells with the learned potential PET-MAD, 64 runs (167 atoms): 2,192 to 5,399 s each on 4 vCPUs (AMD EPYC, Intel Xeon).", "r²SCAN relaxation, 127 runs (167 atoms): 117 to 1,279 s each on 16 vCPUs (AMD EPYC, Intel Xeon).", "HSE06 single point, 4 runs (167 atoms): 496 to 995 s each on 16 vCPUs (AMD EPYC, Intel Xeon)."]}